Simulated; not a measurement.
{"property": "core-level binding energies and their shifts (XPS)", "surface": "Si₀.₅Ge₀.₅(100)-(2×1), with one H on each dimer atom", "species": "What this step leaves on the surface.", "step": "Ligand exchange on a hydrogen-ended face, on Si₀.₅Ge₀.₅(100)-(2×1), with one H on each dimer atom: BCl₃ binds at Si–H and loses Cl as HCl", "equation": "Si–H* + BCl₃ → Si–BCl₂* + HCl", "notation": "A star marks what is bound to the surface.", "molecules": ["BCl₃, boron trichloride", "HCl, hydrogen chloride"], "structure_from": "r²SCAN+rVV10 in our DFT code relaxed it, after a search with a learned potential. In that functional the step's energy is +0.56 eV, where a negative one is downhill. That doesn't show that the step occurs, and the product may have lower forms.", "series": ["Core levels after a step on several surfaces: BCl₃ binds at X–H and loses Cl as HCl, changing the surface", "Core levels after a step on Si₀.₅Ge₀.₅(100)-(2×1), with one H on each dimer atom: MCl₃ binds at Si–H and loses Cl as HCl, changing the central atom M"], "slab": "The slab was cut from the bulk crystal, with 7 atomic layers and an H-capped back. The lowest 2 layers and their H are held. Here its cell has 28 Si, 28 Ge, 23 H, B and 2 Cl in all, on 1.22 nm², which makes 0.82 of the added species per nm². The alloy is one random arrangement, with each layer half Ge and every dimer Si–Ge, whereas Ge gathers at a real face.", "definition": "A binding energy is the energy that takes one electron out of that atom's core shell, with the other electrons relaxed and the nuclei held, as in the main line of an X-ray photoelectron spectrum (XPS). It counts from the clean face's vacuum level, with the substrate's own lines held where they are on the clean face, as spectra are aligned in practice. A measured spectrum counts from the sample's Fermi level, and so lies several eV lower, so it's the distances between the lines here, the substrate's included, that compare with one. A shift is this line less the other, so that a positive one is a higher binding energy. Its initial-state part is the change in the depth of the shell's Kohn–Sham level without a hole, and its final-state part is the rest, which is negative where the hole is better screened. Satellites, multiplets and vibrations are left out.", "method": "Plane-wave PAW DFT in VASP 6.6.1, in r²SCAN, HSE06 and PBEsol, all on that one structure, with a cutoff of 450 eV, real-space projectors, Gaussian smearing of 0.05 eV, a shifted 2×2 mesh, and the Coulomb kernel cut off across the vacuum. The PAW files are Si_GW, Ge_d, H, B and Cl_GW. Each energy is the difference of two self-consistent total energies, with and without the hole (ΔSCF). The hole is spherical and has no spin, and the rest of the core is frozen. The runs have no spin. The electron leaves the slab. Our own classical correction turns the thin slab, with a hole in every cell, into a thick solid with one hole. It treats the hole as a charge in a layered dielectric (after Komsa and Pasquarello, Phys. Rev. Lett. 110, 095505, 2013), whose permittivity is the slab's own answer to a field in r²SCAN. With a hole the bands' fillings are held, with few or no empty bands, so VASP's warnings of too few bands and of their order are expected. The energy is minimised until a step gains under 3 meV, or for at most 16 steps (twice, if those still gain over 30), in PBEsol from the ground state's orbitals, and then in each other functional from the last one's. That aims at the state which grows out of the ground state, though where the hole pulls an empty level down, electrons can drift into it. Ge's 3d shell is in the valence, so a hole in its 3p shell stands in for one in 3d. HSE06 took one point of that mesh, plus r²SCAN's change from there to the whole mesh. Charges are Bader's, from critic2, and count the hole's own. They're only a rough guide to a shift, since a hole makes its atom's basin swell, and the border between two atoms of one element moves easily. So a species' gain of Bader electrons overstates what the hole draws from the slab, most of all where its atom is bonded to the surface. A bond here is a distance within about 0.4 Å of the sum of two covalent radii.", "scale": "The calculation gives only differences, so each functional is made to match one measured line of each element, which no shift depends on: B 1s at 199.98 eV in BCl3 gas (as given by Beach, 1985); Cl 2p3/2 at 207.39 eV in HCl gas (as given by Beach, 1985); Si 2p3/2 at 107.1 eV in SiH4 gas (our estimate from the 107.3 eV that Ozaki et al., 2016 give for Si 2p, which we take for the doublet's centre); Ge 3d5/2 at 36.85 eV in GeH4 gas (our estimate from the unresolved doublet's 36.9 eV in Perry and Jolly, 1973, on a later calibration).", "known_errors": "Our lab check was on bare and ended faces of Si, Ge, diamond and SiC, small organic molecules on Si and Ge, and bare III–V faces. r²SCAN missed 31 measured shifts between two lines of one element in one sample by 0.12 eV on average, or 25% of their mean size (HSE06 by 0.12 eV and PBEsol by 0.14 eV), and by 0.6 at most, and had the right sign in 24 of the 25 of 0.2 eV or more. It missed 6 distances between lines of unlike elements by 0.17 eV on average, or 0.06% (HSE06 by 0.16 eV and PBEsol by 0.24 eV), and by 0.3 at most. In a change of those from one species or surface to another it missed by 0.23 eV, or 25% of the changes' mean size. That met our own marks. It had no case like this one, with such a species on this sort of substrate, so these values' errors may be larger. On the molecules by which we chose the PAW files, r²SCAN's shifts differed on average from those of all-electron PySCF, whose whole core relaxes, by 0.10 eV for B (3%; 5 molecules; 0.12 eV in the final-state part alone), 0.09 eV for Cl (3%; 7 molecules; 0.03 eV in the final-state part alone), 0.18 eV for Si (7%; 6 molecules; 0.11 eV in the final-state part alone) and 0.04 eV for Ge (1%; 5 molecules; 0.10 eV in the final-state part alone). In tests on a few insulators and semiconductors, a line moved by 0.03 eV on average and 0.16 at most with the holes twice as far apart, at the same coverage (21 holes, in PBEsol); by 0.03 eV on average and 0.10 at most with a thicker slab (9 holes, in PBEsol); by 0.01 eV on average and 0.08 at most with a finer k-mesh (15 holes, in PBEsol); by 0.03 eV on average and 0.13 at most with a cutoff of 600 eV and exact projectors (9 holes, in r²SCAN). Between our thin slabs of one compound, the distance of the substrate's own lines from each other varies by up to about 0.4 eV (0.7 in SrTiO₃). No shift of a surface species from a free molecule was checked against measurements, and such a one also has the error of the face's vacuum level. The lines are for this coverage, and include the field of the species in the other cells. In three PBEsol tests outside metals, a quarter of the coverage moved a line by 0.14 to 0.37 eV, or 14 to 27% of the species' change to the vacuum level. A line also depends on its structure: bonds 0.02 Å shorter moved one molecule's Hf 4f by 0.22 eV.", "substrate": {"about": "Its own lines are of a hole on one atom near the clean slab's middle, which is only 4 Å under its outermost atoms, moved by their initial-state shifts to the mean of that element's atoms there.", "binding_energy_eV": {"Si 2p3/2": {"r²SCAN": 103.95, "HSE06": 104.0, "PBEsol": 104.08}, "Ge 3d5/2": {"r²SCAN": 33.63, "HSE06": 33.68, "PBEsol": 33.69}}, "standard_deviation_of_those_atoms'_levels_in_r²SCAN_eV": {"Si": 0.18, "Ge": 0.12}, "electronic_permittivity_in_the_slab's_middle_in_r²SCAN": 12.2, "change_of_the_vacuum_level_from_the_clean_face's_in_r²SCAN_eV": 0.14}, "lines": [{"line": "B 1s", "atom": "B1", "which_is": "B in BCl2, bonded to 2 Cl, and to Si of the surface", "atoms_like_it_with_itself": 1, "bond_lengths_ang": {"Cl": [1.75, 1.75], "surface Si": [2.0]}, "height_over_the_clean_face's_outermost_heavy_atom_ang": 1.8, "doubt": "Its energy was slow to settle, probably as electrons drifted into a level that the hole pulls down. So every functional's value may include some or all of that transfer, and a measured line may be split, or lie higher. ", "binding_energy_eV": {"r²SCAN": 195.62, "HSE06": 195.76, "PBEsol": 195.77}, "shifts": [{"from": "free BCl3's B bonded to 3 Cl", "eV": {"r²SCAN": -4.36, "HSE06": -4.22, "PBEsol": -4.21}, "initial-state_part_in_r²SCAN_eV": -1.42, "final-state_part_in_r²SCAN_eV": -2.94}], "in_r²SCAN": {"bader_charge_without_and_with_the_hole_e": [0.81, -0.2], "species'_gain_of_bader_electrons_with_the_hole": 0.78, "correction_for_the_hole's_images_already_included_eV": 2.41}}, {"line": "Cl 2p3/2", "atom": "Cl2", "which_is": "Cl in BCl2, bonded to B", "atoms_like_it_with_itself": 2, "bond_lengths_ang": {"B": [1.75]}, "height_over_the_clean_face's_outermost_heavy_atom_ang": 3.0, "binding_energy_eV": {"r²SCAN": 204.61, "HSE06": 204.64, "PBEsol": 204.55}, "shifts": [{"from": "free BCl3's Cl bonded to B", "eV": {"r²SCAN": -2.27, "HSE06": -2.25, "PBEsol": -2.32}, "initial-state_part_in_r²SCAN_eV": -0.24, "final-state_part_in_r²SCAN_eV": -2.03}], "in_r²SCAN": {"bader_charge_without_and_with_the_hole_e": [-0.71, 0.0], "species'_gain_of_bader_electrons_with_the_hole": 0.4, "correction_for_the_hole's_images_already_included_eV": 2.76}}, {"line": "Si 2p3/2", "atom": "Si3", "which_is": "surface Si bonded to 3 Ge, and to B of the species", "atoms_like_it_with_itself": 1, "bond_lengths_ang": {"Ge": [2.39, 2.4, 2.45], "species B": [2.0]}, "height_over_the_clean_face's_outermost_heavy_atom_ang": 0.0, "binding_energy_eV": {"r²SCAN": 103.93, "HSE06": 103.99, "PBEsol": 104.04}, "shifts": [{"from": "the substrate's own line", "eV": {"r²SCAN": -0.03, "HSE06": -0.01, "PBEsol": -0.04}, "initial-state_part_in_r²SCAN_eV": -0.16, "final-state_part_in_r²SCAN_eV": 0.13}], "in_r²SCAN": {"bader_charge_without_and_with_the_hole_e": [0.82, -0.5], "correction_for_the_hole's_images_already_included_eV": 2.34}}], "agreement_of_the_functionals": {"shifts_whose_sign_they_agree_on": 2, "shifts_whose_sign_they_disagree_on": 0, "other_shifts_within_0.1_eV_of_zero_in_one_or_more": 1, "their_mean_span": "0.08 eV, or 4% of the shifts' mean size"}, "clean_face's_top_atoms'_binding_energies_in_r²SCAN_eV": ["Si bonded to H and 3 Ge, 0.0 Å deep: 104.17", "Si bonded to H, Si and 2 Ge, 0.1 Å deep: 104.14", "Si bonded to H, 2 Si and Ge, 0.1 Å deep: 104.13", "Si bonded to Si and 3 Ge, 1.3 Å deep: 103.95"], "structure": {"about": "In Å, with z along the outward normal. The atoms with lines are numbered, and the rest of the species and the slab's nearest atoms follow.", "cell_ang": [[11.067, 0.0, 0.0], [0.0, 11.067, 0.0], [0.0, 0.0, 23.0]], "atoms": ["B1 0.00 0.00 0.00", "Cl2 0.30 1.27 1.17", "Si3 -0.59 0.47 -1.85", "Cl 0.28 -1.66 0.47", "Ge -1.47 -1.35 -3.13", "Ge 1.26 1.41 -3.05", "Ge -2.30 2.22 -1.86", "H 2.84 -3.08 -0.38", "H 2.66 2.96 -0.41", "H -2.71 2.58 -0.42", "H -2.92 -2.61 -0.37", "Si -2.81 -0.04 -4.62"]}, "run_times": ["the ground state of a slab in VASP, in PBEsol and then r²SCAN, with its answer to a field (82 atoms): 539 s on 16 vCPUs (Intel Xeon).", "the ground state of a slab in VASP, in PBEsol and then r²SCAN and then HSE06 (82 atoms): 1,165 s on 16 vCPUs (AMD EPYC).", "a core hole of a slab in VASP, in PBEsol and then r²SCAN, 3 runs (82 atoms): 396 to 481 s each on 16 vCPUs (AMD EPYC, Intel Xeon).", "a core hole of a slab in VASP, in PBEsol and then r²SCAN and then HSE06, 3 runs (82 atoms): 742 to 851 s each on 16 vCPUs (AMD EPYC, Intel Xeon)."]}